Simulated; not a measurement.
{"formula": "Sr8Ag2Ga", "space_group": "Cm", "property": "plasma frequency and Fermi velocity", "method": {"name": "r²SCAN", "program": "The DFT code and BoltzTraP2 26.3.1", "known_error": "In our tests on 28 metals, its plasma frequencies missed the measured ones by 13% in the median and were mostly too high, most of all in the magnets Fe and FeSn, at 1.7 and 2.6 times the measured."}, "notes": ["BoltzTraP2 interpolated the bands from 979 irreducible k-points. The sums over the Fermi surface are at 300 K, without spin–orbit coupling. The plasma frequency is Drude's, unscreened. All electrons are taken to have one mean free path λ, which isn't calculated. Correlations that make electrons heavier are left out.", "These are the figures of the magnetic order that is given, and can change much with that order.", "The remaining notes are on the crystal's structure and ground state.", "r²SCAN can give a metal moments that are too large, or that the real one lacks, and can choose the wrong order."], "structure": {"cell": {"a": 9.671, "b": 14.355, "c": 7.168, "beta": 108.81}, "sites": [["Sr", "2a", 0, 0, 0], ["Sr", "2a", 0.2916, 0, 0.6256], ["Sr", "4b", 0.1379, 0.2959, 0.7978], ["Sr", "4b", 0.3549, 0.3702, 0.3988], ["Sr", "4b", 0.436, 0.1342, 0.1854], ["Ag", "4b", 0.1558, 0.1849, 0.3275], ["Ga", "2a", 0.6466, 0, 0.0225]], "relaxed_in": "r²SCAN", "starting_structure": "a calculated one from the Alexandria database"}, "values": {"plasma_frequency_eV": 1.51, "rms_fermi_velocity_1e5_m_per_s": 2.29, "resistivity_times_mean_free_path_1e-16_ohm_m2": 53.7, "lowest_plasma_frequency_eV": 1.25, "highest_plasma_frequency_eV": 1.7, "resistivity_times_mean_free_path_along_best_axis_1e-16_ohm_m2": 43.7, "resistivity_times_mean_free_path_along_worst_axis_1e-16_ohm_m2": 76.1, "spin_polarisation_of_current_percent": 20}, "ground_state": {"method": "r²SCAN", "program": "dft", "energy_above_hull_meV_per_atom": 79, "magnetic_order": "ferrimagnetic"}, "notes_on_the_results": {"notes": ["The plasma frequency is 1.70 eV at 7° from a, 1.53 along b and 1.25 at 7° from the normal to the ab plane, with a root mean square of 1.51.", "The resistivity times λ is 43.7 × 10⁻¹⁶ Ω m² at 3° from a, 50.4 along b and 76.1 at 3° from the normal to the ab plane, with a harmonic mean of 53.7.", "The mean plasma frequency is 0.95 eV for the spin of the positive moments and 1.17 eV for the spin of the negative moments, which add in squares. In these sums the two spins have 0.24 and 0.47 states per eV and atom, with root-mean-square velocities of 2.51 and 2.18 × 10⁵ m/s. With one relaxation time, the current's spin polarisation is 20%, in favour of the spin of the negative moments."]}, "run_times": {"this_property": ["r²SCAN single point with band energies, 8 runs (11 atoms, 200 k-points, spin-polarised): from 1.9 min (bands at 138 k-points) to 3.5 min (bands at 490 k-points) on 16 vCPUs (AMD EPYC), summing to 22 min.", "BoltzTraP2, band interpolation and Boltzmann transport, 4 runs (11 atoms, 16 bands): from 3 s (53 irreducible k-points) to 7 s (979 irreducible k-points) on 4 vCPUs (AMD EPYC), summing to 18 s.", "Together these used 5.8 vCPU-hours."]}}